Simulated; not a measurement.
{"formula": "Y2C", "space_group": "R-3m", "property": "vacancy", "of": {"defect": "Y vacancy", "charge": 0}, "method": {"name": "r²SCAN+rVV10 supercell, relaxed in a fixed cell", "program": "dft", "known_error": "In 25 pure metals the vacancy's energy was 0.3 eV from the measured one on average and up to 1.1 eV off; no alloy or metallic compound was checked, and of magnetic compounds only two oxides, whose O vacancies were 0.3 and 0.9 eV too high."}, "notes": ["It is in a ferromagnetic supercell of 48 atoms that repeats every 10.3 Å.", "In the compound the chemical potential of Y is at most its element's, and wherever it is lower, the vacancy costs less by as much."], "caution": "The crystal's structure or ground state is in some doubt; see the notes after the results.", "values": {"formation_energy_with_its_atom_put_in_its_element_eV": 3.63, "the_same_with_no_atom_moved_eV": 4.7, "element_as": "hcp Y (space group P6_3/mmc, ferromagnetic in r²SCAN+rVV10, unlike the real metal; the moments lower that metal by about 40 meV per Y atom)", "change_of_net_moment_muB": 0.8}, "structure": {"cell": {"a": 3.609, "c": 18.311}, "sites": [["Y", "6c", 0, 0, 0.2601], ["C", "3a", 0, 0, 0]], "relaxed_in": "r²SCAN+rVV10", "starting_structure": "a measured one from the Crystallography Open Database"}, "ground_state": {"method": "r²SCAN+rVV10", "program": "dft", "energy_above_hull_meV_per_atom": 0, "magnetic_order": "ferromagnetic"}, "notes_on_the_results": {"notes": ["Relaxing moves the nearest atoms: 3 C by 0.28 Å outwards.", "A learned potential (PET-OMat) gave DFT its first guess, and found no other low minimum by pushing the atoms around this vacancy.", "The remaining notes are on the crystal's structure and ground state.", "Learned potentials relaxed some other structures of this formula and put them higher, and DFT didn't calculate them, so one may still be lower.", "DFT often gives a metal weak moments that the real one lacks, so this one's may not be real."]}, "run_times": {"this_property": ["The learned potential PET-OMat, relaxations of a supercell with a vacancy (47 atoms, 1 defect position): 23 s on 16 vCPUs (AMD EPYC).", "r²SCAN+rVV10 relaxation in a fixed cell, 2 runs (3×3×3 k-mesh, spin-polarised): 12 min (48 atoms, 3 steps) and 22 min (47 atoms, 5 steps) on 16 vCPUs (Intel Xeon).", "r²SCAN+rVV10 single point, 3 runs (spin-polarised): from 11 s (3 atoms, 432 k-points) to 22 min (47 atoms, 3×3×3 k-mesh) on 4 vCPUs (Intel Xeon), summing to 23 min.", "r²SCAN+rVV10 single point (47 atoms, 128 k-points, spin-polarised): 8.7 min on 16 vCPUs (Intel Xeon).", "Together these used 13 vCPU-hours.", "Its runs, timed or not, include those on the perfect crystal, but not any shared ones behind its element's energy."]}}